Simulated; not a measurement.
{"formula": "Gd3BiRu4O14", "space_group": "R-3m", "property": "band gap", "method": {"name": "HSE06, without phonons or spin–orbit coupling", "program": "dft", "known_error": "In our one test on a magnet of a 4d or 5d metal HSE06's gap was about 2 eV wider than the measured one, and in 44 magnetic insulators of 3d metals it missed by 0.7 eV on average."}, "notes": ["Whether the gap is direct is judged in the zone of the magnetic cell, which is twice as large as the crystal's primitive cell and folds its bands.", "Spin–orbit coupling, which is left out, may change this gap.", "The remaining notes are on the crystal's structure and ground state.", "The magnetic orders were compared without spin–orbit coupling, which is strong on Ru, and can change which is lowest.", "r²SCAN can choose the wrong magnetic order, or give one to a crystal that really has none."], "caution": "Some of these results are doubtful; see the notes after them.", "values": {"band_gap_eV": 1.47, "gap_type": "indirect", "least_direct_gap_eV": 1.62, "band_gap_with_spin_orbit_eV": null}, "structure": {"cell": {"a": 7.27, "c": 17.707}, "sites": [["Gd", "9d", 0.5, 0, 0.5], ["Bi", "3a", 0, 0, 0], ["Ru", "3b", 0, 0, 0.5], ["Ru", "9e", 0.5, 0, 0], ["O", "6c", 0, 0, 0.1275], ["O", "18h", 0.1371, 0.8629, 0.6944], ["O", "18h", 0.1391, 0.8609, 0.4447]], "relaxed_in": "r²SCAN", "starting_structure": "a calculated one from the Alexandria database"}, "ground_state": {"method": "r²SCAN", "program": "dft", "energy_above_hull_meV_per_atom": 3, "band_gap_eV": 0.16, "band_gap_with_spin_orbit_eV": 0.15, "magnetic_order": "antiferromagnetic"}, "notes_on_the_results": {"notes": ["HSE06 can hold up moments and open a false gap in a compound of a 4d or 5d metal that is really a metal, as many ruthenates and molybdates are.", "HSE06 with spin–orbit coupling isn't set up here for magnets. The change that the coupling makes in r²SCAN would leave a gap of 1.47 eV, but what it does to this partly filled shell there needn't hold in HSE06.", "The remaining notes are on the crystal's structure and ground state.", "In its magnetic order, a distortion shifts atoms by up to 0.09 Å, which is averaged out in the structure that is given.", "The ground state's band edges weren't searched for again with spin–orbit coupling, so its gap with that may be too wide."]}, "run_times": {"this_property": ["HSE06 single point with band energies (44 atoms, 18 k-points, bands at 7 k-points, spin-polarised): 3.3 min on 32 vCPUs (Intel Xeon)."]}}